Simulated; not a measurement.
{"material": "amorphous SiO₂/largely crystalline HfO₂ with an oxide layer of 75% Na and 25% Ti", "family": "dipole layers between amorphous silica and largely crystalline hafnia", "design": {"dopant": "Ti", "codopant": "Na", "share": 75}, "added_cations_1e14_per_cm2": {"Na": 5.44, "Ti": 1.81}, "method": "Learned potentials made this structure. NEP89 quenched the two films, and PET-MAD relaxed them, and then, with every mass set to 25 u, melted the middle of the stack at 5000 K, held it at 3200 K for 4.5 ps, cooled it to 1400 K in 9 ps and then to 100 K, and relaxed it. r²SCAN at 500 eV (PAW, Γ point, dipole correction) then relaxed it for up to 12 steps, towards 0.12 eV/Å. Atoms tagged 0 stayed where the potentials put them, and those tagged 2 moved as one body. The undoped stacks' and crystalline oxides' values were calculated beforehand in the DFT code, with the same PAW files. A threshold shift is the vacuum step of a blank, which is the same stack with a layer of HfO₂, less this stack's.", "check_against_measurements": "This method missed its check: for six elements, differences between mean shifts were 0.32 V off, where 0.25 was allowed and predicting no change gives 0.44. That supports a large change's direction, and not its size. The other quantities are unchecked. No measured shift was compared for Na. Measured with Ti alone, in other stacks: about +0.25 V for 1 nm of its oxide (Maeng et al., Applied Physics Letters 96, 082905, 2010).", "limits": "There is no silicon channel, gate metal or fixed charge, and the layer was put at the interface by hand. The potentials have no explicit long-range electrostatics. PET-MAD's energies favour large dipoles more than r²SCAN's do, so it probably exaggerates differences between layers. The slab's free faces can set its gap. The melt's height is fixed by an assumed volume for each oxide, which the added thickness mostly repeats.", "note": "This is one small glass. Its step scatters from glass to glass by 0.6 to 1.2 V, depending on the layer, so only the mean of many is a prediction. A state's shares are as the DFT code divides it among the atoms, and another division would give other shares.", "zero_of_the_shifts": "The blank only adds HfO₂ to HfO₂, which should shift nothing, yet its vacuum step lies 0.26 ± 0.05 V from that of the stack with no layer, for an unknown cause. So the zero of these shifts is unsure by about that much, and those from the blank were mostly more negative than the measured ones.", "threshold_shift_of_all_cells_V": {"mean": -1.309, "standard_error": 0.075, "cells": 128, "mean_from_the_stack_with_no_layer": -1.045}, "r2SCAN": {"vacuum_step_hafnia_less_silica_eV": -1.204, "slab_gap_eV": 3.707, "highest_filled_state_shares": {"Si": 0.04, "O": 0.94, "Hf": 0.0, "Ti": 0.0, "Na": 0.02}, "lowest_empty_state_shares": {"Si": 0.01, "O": 0.22, "Hf": 0.05, "Ti": 0.71, "Na": 0.01}, "threshold_shift_V": -0.2, "largest_force_left_eV_per_angstrom": 0.402, "dopants": {"Na": {"effective_coordination_number": 4.05, "oxygen_bond_angstrom": 2.4, "share_of_its_oxygens_on_Si": 0.63, "share_of_its_oxygens_on_Hf": 0.37}, "Ti": {"effective_coordination_number": 4.27, "oxygen_bond_angstrom": 1.844, "share_of_its_oxygens_on_Si": 0.25, "share_of_its_oxygens_on_Hf": 0.62}}, "Si_O_Si_bridges": 43, "oxygens_on_one_Si": 10, "O_O_bonds": 0}, "structure_from_the_learned_potentials": {"cell_angstrom": [10.5, 10.5, 28.0], "elements": "Si O Si O O Si Si O Si O O O O Si O Si O O O O Si O Si O O Si Si Si O O O O Si O O Si O O O Si O O O Si O Si O O O O O O O Si Si O O O O O O O Si Si Si O Si O O Si O O O Hf O O O Hf Hf O Hf O O O O O O O O O O Hf O O O Hf O O O Hf O O O O O Hf O O O Hf O Hf O Hf Hf O Hf O O O O O Hf Hf O Hf Hf O O O Hf O Hf Hf O O Hf O O O Hf O Hf Hf O O Ti Na O O Na Ti O Na O O Na Na Na", "tags": "000011000110111111111010000111101010110101001101010011001110000000001100122111212212122122211111112122112221221221221211122211112212211221222111111111111111111", "positions_angstrom": [[4.75, 7.036, 8.514], [2.42, 5.132, 5.768], [0.911, 1.338, 6.033], [9.968, 1.146, 5.264], [7.11, 1.274, 9.568], [7.282, 5.584, 9.171], [4.015, 5.354, 6.146], [6.361, 6.863, 8.724], [9.177, 10.267, 5.697], [10.111, 7.626, 9.536], [5.465, 1.011, 11.922], [8.077, 5.046, 7.866], [2.392, 3.702, 13.026], [4.208, 0.768, 10.95], [6.063, 6.459, 12.134], [8.357, 1.203, 10.661], [2.474, 4.296, 10.392], [0.812, 5.79, 14.186], [4.578, 0.812, 9.367], [1.925, 8.842, 9.516], [1.55, 4.83, 9.203], [4.184, 5.686, 7.754], [2.975, 8.404, 10.685], [8.884, 2.545, 7.978], [4.571, 6.675, 5.357], [6.017, 2.934, 6.12], [1.333, 4.062, 6.361], [6.674, 0.328, 12.794], [7.844, 10.474, 11.679], [8.256, 6.201, 10.305], [3.659, 9.77, 11.259], [9.097, 10.41, 7.337], [7.863, 4.418, 16.694], [2.568, 8.235, 5.377], [3.125, 1.923, 11.289], [8.727, 3.839, 7.005], [6.326, 5.03, 16.834], [6.381, 4.6, 10.072], [7.56, 3.459, 5.916], [9.856, 6.325, 10.482], [10.188, 4.301, 6.368], [3.341, 5.43, 15.655], [1.618, 2.688, 5.527], [0.97, 7.788, 8.729], [4.18, 7.515, 9.964], [6.824, 3.214, 13.938], [4.386, 8.223, 7.453], [2.806, 2.849, 16.136], [6.209, 0.022, 7.372], [9.628, 0.656, 9.742], [0.701, 8.116, 7.195], [10.209, 9.089, 5.176], [0.026, 4.958, 9.819], [3.178, 3.533, 11.636], [6.171, 10.5, 5.742], [0.667, 1.459, 7.632], [1.813, 6.382, 8.779], [4.639, 4.134, 11.801], [2.341, 7.65, 11.952], [5.818, 1.536, 5.281], [7.659, 10.104, 5.167], [1.819, 3.884, 7.883], [4.148, 8.184, 5.831], [5.887, 1.155, 8.482], [1.2, 8.951, 5.891], [4.926, 4.071, 5.728], [9.696, 1.158, 8.223], [5.078, 9.391, 5.241], [7.138, 4.106, 12.62], [6.04, 4.933, 11.676], [1.77, 10.483, 5.902], [5.759, 2.565, 7.691], [6.739, 7.561, 19.163], [4.225, 2.376, 22.409], [0.225, 9.379, 20.821], [4.183, 3.68, 18.276], [0.47, 2.29, 17.157], [4.434, 9.581, 18.768], [6.891, 7.626, 21.306], [8.199, 9.277, 16.322], [4.227, 5.874, 22.408], [3.082, 0.626, 22.831], [9.358, 8.034, 18.668], [5.524, 7.624, 22.778], [8.364, 2.944, 17.347], [0.227, 5.878, 20.82], [5.475, 9.378, 20.822], [5.346, 3.553, 14.392], [0.272, 4.125, 22.775], [8.001, 2.376, 21.017], [8.003, 5.876, 21.015], [1.837, 4.254, 14.824], [0.574, 8.834, 16.673], [0.124, 3.187, 14.468], [1.477, 0.76, 19.165], [2.463, 7.259, 16.788], [5.764, 2.22, 16.695], [9.458, 4.361, 19.213], [8.331, 4.126, 22.828], [10.214, 6.134, 18.585], [5.472, 2.377, 20.822], [3.083, 7.627, 22.83], [7.128, 1.594, 13.82], [2.792, 9.146, 17.798], [0.222, 2.375, 20.818], [9.476, 2.375, 22.405], [3.08, 4.126, 22.833], [1.084, 5.915, 17.142], [5.522, 4.125, 22.778], [9.479, 9.375, 22.409], [9.414, 0.239, 18.472], [9.476, 5.875, 22.406], [0.275, 0.627, 22.778], [2.516, 2.369, 18.148], [1.64, 4.126, 21.305], [2.753, 9.377, 21.018], [9.596, 2.216, 15.74], [5.475, 5.875, 20.821], [9.908, 0.51, 14.87], [1.328, 7.564, 19.203], [2.346, 7.845, 14.782], [8.333, 0.628, 22.833], [4.227, 9.376, 22.407], [6.89, 0.626, 21.307], [4.136, 6.83, 17.959], [0.596, 9.418, 18.633], [5.689, 5.934, 18.705], [6.854, 0.609, 19.216], [2.75, 2.377, 21.02], [2.754, 5.875, 21.018], [9.98, 2.557, 18.911], [5.523, 0.628, 22.78], [1.639, 0.625, 21.303], [4.601, 3.87, 16.206], [10.077, 8.322, 13.984], [8.002, 9.376, 21.025], [1.642, 7.626, 21.304], [4.11, 1.05, 18.71], [8.333, 7.623, 22.832], [0.274, 7.627, 22.777], [6.889, 4.126, 21.304], [1.449, 3.667, 19.149], [7.824, 9.368, 18.308], [5.823, 2.298, 18.643], [8.946, 2.354, 11.546], [10.176, 6.529, 12.009], [1.118, 7.366, 13.47], [9.587, 4.26, 12.565], [6.277, 9.512, 13.568], [8.856, 5.612, 16.989], [4.536, 7.801, 13.466], [9.8, 9.291, 15.489], [7.946, 3.746, 15.094], [6.617, 8.251, 10.777], [6.618, 4.116, 19.238], [5.838, 9.431, 17.514], [0.224, 1.449, 12.695], [8.054, 7.324, 13.267], [6.157, 0.098, 15.653]]}, "structure_after_r2SCAN": {"cell_angstrom": [10.5, 10.5, 28.0], "elements": "Si O Si O O Si Si O Si O O O O Si O Si O O O O Si O Si O O Si Si Si O O O O Si O O Si O O O Si O O O Si O Si O O O O O O O Si Si O O O O O O O Si Si Si O Si O O Si O O O Hf O O O Hf Hf O Hf O O O O O O O O O O Hf O O O Hf O O O Hf O O O O O Hf O O O Hf O Hf O Hf Hf O Hf O O O O O Hf Hf O Hf Hf O O O Hf O Hf Hf O O Hf O O O Hf O Hf Hf O O Ti Na O O Na Ti O Na O O Na Na Na", "tags": "000011000110111111111010000111101010110101001101010011001110000000001100122111212212122122211111112122112221221221221211122211112212211221222111111111111111111", "positions_angstrom": [[4.75, 7.036, 8.514], [2.42, 5.132, 5.768], [0.911, 1.338, 6.033], [9.968, 1.146, 5.264], [7.114, 1.266, 9.546], [7.22, 5.541, 9.145], [4.015, 5.354, 6.146], [6.361, 6.863, 8.724], [9.177, 10.267, 5.697], [10.04, 7.58, 9.427], [5.431, 0.852, 11.891], [8.077, 5.046, 7.866], [2.176, 3.442, 13.081], [4.147, 0.676, 10.919], [5.925, 6.14, 12.228], [8.335, 1.051, 10.635], [2.07, 4.105, 10.481], [0.379, 5.277, 13.956], [4.565, 0.801, 9.353], [1.899, 8.829, 9.528], [1.433, 4.773, 9.185], [4.184, 5.686, 7.754], [2.93, 8.318, 10.698], [8.884, 2.545, 7.978], [4.571, 6.675, 5.357], [6.017, 2.934, 6.12], [1.333, 4.062, 6.361], [6.626, -0.012, 12.613], [7.784, 10.229, 11.491], [8.202, 6.083, 10.325], [3.597, 9.696, 11.238], [9.097, 10.41, 7.337], [7.422, 3.735, 16.406], [2.568, 8.235, 5.377], [3.017, 1.782, 11.279], [8.727, 3.839, 7.005], [5.856, 4.274, 16.495], [6.233, 4.563, 9.952], [7.56, 3.459, 5.916], [9.804, 6.196, 10.248], [10.188, 4.301, 6.368], [3.012, 4.774, 15.657], [1.618, 2.688, 5.527], [0.97, 7.788, 8.729], [4.165, 7.466, 9.968], [6.588, 2.762, 13.629], [4.386, 8.223, 7.453], [2.366, 2.137, 15.788], [6.209, 0.022, 7.372], [9.652, 0.624, 9.727], [0.701, 8.116, 7.195], [10.209, 9.089, 5.176], [-0.168, 4.872, 9.431], [2.922, 3.392, 11.672], [6.171, 10.5, 5.742], [0.667, 1.459, 7.632], [1.78, 6.351, 8.888], [4.344, 4.087, 11.608], [2.294, 7.535, 11.93], [5.818, 1.536, 5.281], [7.659, 10.104, 5.167], [1.819, 3.884, 7.883], [4.148, 8.184, 5.831], [5.887, 1.155, 8.482], [1.2, 8.951, 5.891], [4.926, 4.071, 5.728], [9.696, 1.158, 8.223], [5.078, 9.391, 5.241], [6.851, 3.654, 12.32], [5.831, 4.702, 11.557], [1.77, 10.483, 5.902], [5.759, 2.565, 7.691], [6.321, 6.683, 18.744], [3.802, 1.522, 21.987], [-0.198, 8.525, 20.399], [3.777, 2.877, 17.908], [0.002, 1.6, 16.728], [4.007, 8.638, 18.359], [6.468, 6.772, 20.884], [7.77, 8.269, 15.862], [3.805, 5.02, 21.986], [2.659, -0.228, 22.409], [8.937, 7.202, 18.359], [5.101, 6.77, 22.357], [7.905, 2.206, 16.904], [-0.196, 5.024, 20.398], [5.053, 8.524, 20.4], [5.062, 2.901, 14.025], [-0.15, 3.271, 22.354], [7.578, 1.522, 20.595], [7.581, 5.022, 20.594], [1.26, 3.81, 14.951], [0.139, 7.86, 16.349], [-0.204, 2.626, 14.18], [0.968, -0.014, 18.754], [2.028, 6.54, 16.594], [5.284, 1.411, 16.29], [9.066, 3.511, 18.81], [7.909, 3.272, 22.406], [9.782, 5.298, 18.22], [5.05, 1.523, 20.4], [2.661, 6.773, 22.408], [7.138, 1.178, 13.71], [2.277, 8.48, 17.436], [-0.201, 1.521, 20.396], [9.054, 1.521, 21.983], [2.658, 3.272, 22.411], [0.63, 4.979, 16.68], [5.1, 3.271, 22.356], [9.057, 8.521, 21.987], [8.993, -0.662, 17.887], [9.054, 5.021, 21.984], [-0.148, -0.227, 22.356], [2.115, 1.551, 17.764], [1.217, 3.272, 20.883], [2.331, 8.523, 20.596], [9.124, 1.582, 15.229], [5.053, 5.021, 20.399], [9.576, -0.196, 14.66], [0.943, 6.679, 18.72], [2.108, 7.162, 14.64], [7.911, -0.226, 22.411], [3.804, 8.522, 21.985], [6.467, -0.228, 20.885], [3.704, 6.367, 17.876], [0.156, 8.611, 18.242], [5.183, 5.108, 18.326], [6.473, -0.238, 18.781], [2.328, 1.523, 20.598], [2.332, 5.021, 20.597], [9.55, 1.708, 18.472], [5.101, -0.226, 22.358], [1.217, -0.229, 20.882], [4.166, 3.059, 15.784], [9.744, 7.714, 13.681], [7.579, 8.522, 20.603], [1.219, 6.772, 20.882], [3.683, 0.191, 18.323], [7.91, 6.769, 22.41], [-0.148, 6.773, 22.355], [6.467, 3.272, 20.882], [1.069, 2.859, 18.763], [7.39, 8.471, 17.858], [5.377, 1.446, 18.242], [8.891, 2.137, 11.616], [10.479, 6.16, 11.649], [0.85, 6.83, 13.255], [9.47, 4.099, 12.46], [6.194, 9.118, 13.26], [8.344, 4.966, 16.77], [4.089, 7.123, 13.347], [9.441, 8.59, 15.214], [7.634, 3.375, 14.769], [6.576, 7.97, 11.02], [6.193, 3.287, 18.828], [5.408, 8.577, 17.076], [0.526, 1.449, 12.283], [7.312, 7.005, 13.897], [5.698, -0.611, 15.335]]}, "run_times": ["melt and quench of 2 cells with the learned potential PET-MAD, 64 runs (159 atoms): 2,550 to 6,234 s each on 4 vCPUs (AMD EPYC, Intel Xeon).", "r²SCAN relaxation, 128 runs (159 atoms): 99 to 938 s each on 16 vCPUs (AMD EPYC, Intel Xeon).", "HSE06 single point, 4 runs (159 atoms): 542 to 815 s each on 16 vCPUs (AMD EPYC, Intel Xeon)."]}